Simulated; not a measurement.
{"formula": "Ba3Sr3Sb2N2", "space_group": "P6_3/mmc", "property": "point defect", "of": {"defect": "C on N's site"}, "method": {"name": "r²SCAN+rVV10 supercell at one k-point, searched from several starting structures in PBEsol, relaxed in VASP, given its energies by single points in our DFT code, corrected for its size, and set against HSE06's band edges", "program": "VASP 6.6.1 for the supercells' structures, with our DFT code for their energies, our DFT code for the band edges and the permittivity, our DFT code for the search for higher spins, and pydefect 0.10.1 for the correction", "known_error": "Twenty-four acceptors' levels were 0.26 eV from measured ones on average, and mostly too deep; formation energies were 0.5 eV off for Schottky and Frenkel pairs, nearly all in halides, and a like calculation of neutral oxygen vacancies was 0.8 eV off. All those tests but the oxygen vacancies' had VASP's energies for the supercells, and not our DFT code's. For those energies the cells weren't relaxed again in our DFT code, which would usually change the energies only slightly. A capture's relaxation and emission peak are more sensitive to that."}, "notes": ["Charges from +3 to −1 were calculated, in a supercell of 60 atoms whose images lie 12.6 Å apart. There, at one mean-value k-point, away from Γ, VASP relaxed 21 defect structures with PBEsol, and then, with r²SCAN+rVV10, the best at each charge that the defect held. A relaxation stops, often at its first step in the second functional, once it is predicted to gain under 4 meV more in the first or 8 meV in the second, and that gain is counted. One that runs out of steps may have up to 50 meV left. The size correction (after Kumagai and Oba) uses a static permittivity of 28 to 36 by axis.", "The remaining notes are on the crystal's structure and ground state.", "Without spin–orbit coupling, a narrow gap in r²SCAN+rVV10 of a compound of Sb, Te, Hg or Tl can be too wide as well as too narrow."], "caution": "Some of these results are doubtful; see the notes after them.", "values": {"host_band_gap_eV": 1.34, "stable_charges": null, "transition_levels": [{"charges": "+3/+2", "above_valence_band_eV": null, "below_conduction_band_eV": null}, {"charges": "+2/+1", "above_valence_band_eV": null, "below_conduction_band_eV": null}, {"charges": "+1/0", "above_valence_band_eV": null, "below_conduction_band_eV": null}, {"charges": "0/-1", "above_valence_band_eV": 0.89, "below_conduction_band_eV": 0.45}], "formation_energy_with_fermi_level_at_valence_band_top_eV": {"+3": null, "+2": 0.07, "+1": null, "0": 1.77, "-1": 2.67}, "formation_energy_with_fermi_level_in_mid_gap_eV": null, "growth_for_these_energies": {"favours_the_defect": "most", "chemical_potentials_from_elements_at_0_K_eV": {"C": -0.27, "N": -2.28}, "in_equilibrium_with": ["the phases into which the crystal would decompose, in its place", "solid Ba₃SbN from the Materials Project", "solid Sr₃SbN from the Materials Project", "solid Ba₅Sb₃ from the Materials Project", "solid Ba₁₃Sr₂ from Alexandria", "solid Sr₂C₃ from our own calculations"]}, "unpaired_electrons": {"+3": null, "+2": 1, "0": 1, "-1": 0}, "capture_of_a_carrier": {"charge_before": -1, "captures": "hole", "zero_phonon_line_eV": 0.89, "relaxation_energy_eV": 0.32, "mean_phonon_energy_meV": 26, "huang_rhys_factor": 12.0, "classical_barrier_to_nonradiative_capture_eV": 0.26, "emission_peak_if_radiative_eV": 0.58, "emission_width_at_300_K_eV": 0.31}}, "structure": {"cell": {"a": 7.428, "c": 12.553}, "sites": [["Ba", "6h", 0.8277, 0.6554, 0.25], ["Sr", "6g", 0.5, 0, 0], ["Sb", "2a", 0, 0, 0], ["Sb", "2c", "1/3", "2/3", 0.25], ["N", "4f", "1/3", "2/3", 0.6147]], "relaxed_in": "r²SCAN+rVV10", "starting_structure": "a calculated one from the Materials Project"}, "ground_state": {"method": "r²SCAN+rVV10", "program": "our DFT code", "energy_above_hull_meV_per_atom": 12, "magnetic_order": "none"}, "notes_on_the_results": {"notes": ["Aligned by the mean electrostatic potential, HSE06's valence-band top lies 0.32 eV below r²SCAN+rVV10's, and its conduction-band bottom 0.14 eV above r²SCAN+rVV10's, whose gap is 0.88 eV with the supercell's settings. These values leave out spin–orbit coupling, which narrows the ground state's gap by 0.06 eV. Unless it is said below, a deep level stays put while those edges move, so its depth changes by that edge's shift.", "The formation energies and levels are from single points in our DFT code with r²SCAN+rVV10, at the same k-point, on the structures that VASP relaxed: the perfect cell's and the defect's at charges of +3, +2, +1, 0 and −1. The elements' energies are our DFT code's too, as the chemical potentials are. The structures, the spins, the orbitals that decide which states count and the relaxation that follows a capture are VASP's. So are r²SCAN's own gap and band edges above.", "The level (+1/0) isn't given: a further electron may well be held like the one before it, but this method can't show how deeply. Whatever that state's energy, the charges +2 and 0 cross 0.85 eV above the valence-band top and 0.49 eV below the conduction-band bottom. The charge of 0 may not be stable at all, since the state at a charge of +1 may lie lower.", "At a charge of −1, it has 3 Sr at 2.63 Å and 3 Ba at 2.69 Å, where N had 3 Sr at 2.58 Å and 3 Ba at 2.68 Å. At a charge of 0, with one unpaired electron and 64% of the atoms' spin on one C, it has 3 Sr at 2.57 to 2.69 Å and 3 Ba at 2.65 to 2.82 Å, where N had 3 Sr at 2.58 Å and 3 Ba at 2.68 Å. At a charge of +2, with one unpaired electron and 56% of the atoms' spin on one C and one N, it has 1 N at 1.27 Å, 3 Sr at 2.44 to 2.74 Å and 2 Ba at 2.83 Å, where N had 3 Sr at 2.58 Å and 3 Ba at 2.68 Å (of which 1 Ba is now 3.70 Å away), and lies 0.4 Å off the site, and one N atom has moved 2.9 Å towards the defect's site. At a charge of +3, with two unpaired electrons and 59% of the atoms' spin on one C and one N, it has 1 N at 1.32 Å and 3 Ba at 2.82 to 2.87 Å, where N had 3 Sr at 2.58 Å and 3 Ba at 2.68 Å (of which 3 Sr are now 2.84 to 2.90 Å away), and lies 0.4 Å off the site, and one N atom has moved 1.7 Å towards the defect's site.", "These energies put the crystal 12 meV per atom above its competing phases of other formulas, which is within the functional's error, so it is taken as level with them, which narrows the chemical potentials' range or fixes them.", "Where a closed shell's last filled and first empty orbitals lay close in energy and were at least partly localised, our DFT code relaxed it in r²SCAN+rVV10 both without spin and as a triplet. For the charge of +3, where they lay 0.15 eV apart, the triplet was then relaxed in VASP too, and there it lies 0.41 eV lower than the closed shell, and so takes its place. No state with opposed spins and no net moment was sought.", "At a charge of −1 the defect can capture a hole from the valence-band top, which frees 0.89 eV. The atoms then move, by 3.2 amu^½ Å in mass-weighted distance, and give 0.32 eV to phonons, so the emission peaks at 0.58 eV. Of that relaxation, 0.13 eV is the correction for the cell's size, mostly for the ions' polarisation beyond it. The motion and its forces are only those within the cell. By the forces that set off that motion, the phonons' mean energy is 26 meV, and so the Huang–Rhys factor is 12. That makes the band 0.21 eV wide at half its height in the cold, and 0.31 eV at 300 K. The two states' parabolas cross 0.26 eV up, which is the classical barrier to capture without light. Any error in HSE06's gap passes into these energies. Stiff modes rule the phonons' mean energy, so the Huang–Rhys factor is a lower bound. In our tests in GaN, this method's emission peaks were 0.15 to 0.9 eV too low.", "These further numbers aren't settled. By r²SCAN+rVV10's own states, at +3, +2, +1, 0 and −1, (+2/+1) lies 0.37 eV inside the conduction band.", "There is only a bound on the energy at a charge of +1, so the levels on either side aren't settled, and nor is the energy in mid-gap.", "These numbers aren't settled, and are only for information. With the Fermi level at the valence-band top, the formation energy came out at 1.39 eV or less at a charge of +1. A bound isn't a run's energy, but that of the next charge with a weakly bound carrier added. Counted from the valence-band top, the runs put the level (+2/0) at 0.85 eV.", "N₂ is taken as no richer than at 1000 K and 1 bar, and all else is at 0 K. With the Fermi level near enough to the valence-band top its energy is below zero, so it would form until it had pushed the Fermi level back.", "Each charge's spin was chosen at a k-point that splits degenerate levels, and in PBEsol unless another came close there or a triplet was run as above, so a higher one may be the true one. Only the nearest neighbours are listed, so longer bonds may be left out.", "With two or more holes, this defect may have a lower structure than the search found, since the atoms around it can then bond or move in more ways than were tried. So the values that this is likeliest to change aren't given, and the others are for the structures that were found."]}, "run_times": {"this_property": ["Our DFT code, r²SCAN single point, 2 runs (20 atoms): 14 s (18 k-points) and 14 s (75 k-points) on 4 vCPUs (Intel Xeon 6975P-C).", "Our DFT code, r²SCAN single point with band energies, 2 runs (20 atoms, 75 k-points): 14 s (bands at 3 k-points) and 87 s (bands at 48 k-points) on 4 vCPUs (Intel Xeon).", "Our DFT code, HSE06 single point with band energies (20 atoms, 48 k-points, bands at 2 k-points): 4.2 min on 32 vCPUs (Intel Xeon).", "Our DFT code, r²SCAN single point with band energies (20 atoms, 48 k-points, bands at 4 k-points): 29 s on 4 vCPUs (Intel Xeon).", "Our DFT code, r²SCAN DFPT Γ-point phonons, permittivity and Born charges with their ground state (20 atoms, 75 k-points, further k-points of its own for the field's response): 6.2 min on 16 vCPUs (Intel Xeon).", "pydefect, finite-size charge corrections, 27 runs: 1 to 4 s each on 4 vCPUs, summing to 61 s.", "Our DFT code, r²SCAN+rVV10 relaxation of a supercell's atoms, to compare its spins, 2 runs (60 atoms, 1 k-point): 11 min (7 steps) and 25 min (spin-polarised, 9 steps) on 4 vCPUs (Intel Xeon).", "Our DFT code, r²SCAN+rVV10 single point, 6 runs (60 atoms, 1 k-point): from 49 s (charged cell) to 4.0 min (spin-polarised) on 4 vCPUs (Intel Xeon), summing to 11 min.", "Our DFT code, r²SCAN+rVV10 single point with band energies (20 atoms, 48 k-points, bands at 4 k-points): 21 s on 4 vCPUs (Intel Xeon).", "Its runs, timed or not, include those on the perfect crystal, and any on an element, but not those behind its hull of competing phases."]}}